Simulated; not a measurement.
{"formula": "Ti2PdAl", "space_group": "P4/mmm", "property": "optical response and colour of a metal", "method": {"name": "r²SCAN", "program": "dft", "known_error": "In our tests on 21 metals, its reflectance near 633 nm missed the measured one by 4 percentage points in the median, but by 19 to 28 in copper, TiN and AuAl₂, and in an earlier test by 38 in VN."}, "notes": ["The spectrum is that of independent particles, without local fields or spin–orbit coupling. The free electrons' damping isn't calculated, but taken as 0.1 eV. The transitions between bands are smeared by 0.1 eV, and their lifetimes, which would smooth peaks and dips, are left out.", "A reflectance is a flat surface's at normal incidence, and the colour is that of its mirror reflection in daylight. They and ε are means over polarisations. The film is free-standing and has that mean ε, and the sunlight is AM1.5G. The sphere is far smaller than the wavelength, and a value for a range is a mean over photon energy.", "These are the figures of the magnetic order that is given, and can change much with that order. The plasma energy and colour can be far off if the moments are false.", "The lowest plasmon is taken as the first energy at which ε₁ rises through zero with an ε₂ under 2, or under 5 if that zero is sharp. The strongest peak of energy loss can lie far higher. Over 8 eV ε₁ often grazes zero, so the plasmon can be many eV wide, and another zero could have counted. Its energy hasn't been tested against measurement.", "The remaining notes are on the crystal's structure and ground state.", "r²SCAN can give a metal moments that are too large, or that the real one lacks, and can choose the wrong order."], "values": {"unscreened_plasma_energy_of_free_electrons_eV": 4.39, "least_unscreened_plasma_energy_over_polarisations_eV": 3.51, "polarisation_of_plasmon_and_onset": "across c", "lowest_plasmon_eV": 15.53, "interband_onset_eV": null, "reflectance_percent": {"450 nm": 47, "550 nm": 49, "633 nm": 53, "650 nm": 53}, "permittivity_at_633_nm": {"ε1": -2.0, "ε2": 16}, "interband_ε2": {"0.5 eV": 81, "0.75 eV": 48, "1 eV": 31, "1.25 eV": 23, "1.5 eV": 20, "2 eV": 16, "3 eV": 14, "5 eV": 7.8}, "plasmonic_quality_−ε1/ε2_at_633_nm": 0.12, "colour_CIELAB": {"L*": 76, "a*": 3, "b*": 3, "C*": 4}, "sunlight_absorbed_by_an_opaque_piece_percent": 41, "daylight_through_a_10_nm_film_percent": 30, "width_of_hyperbolic_range_eV": 0.0, "absorption_of_a_small_sphere_in_water_um2_per_um3": {"400 to 700 nm": 17, "700 to 1350 nm": 6.0}, "mean_interband_ε2_from_800_to_2500_nm": 37}, "structure": {"cell": {"a": 3.888, "c": 4.165}, "sites": [["Ti", "2e", 0, 0.5, 0.5], ["Pd", "1a", 0, 0, 0], ["Al", "1c", 0.5, 0.5, 0]], "relaxed_in": "r²SCAN", "starting_structure": "a calculated one from the Alexandria database"}, "ground_state": {"method": "r²SCAN", "program": "dft", "energy_above_hull_meV_per_atom": 6, "magnetic_order": "antiferromagnetic"}, "notes_on_the_results": {"notes": ["The free electrons' plasma energy is 4.39 eV (4.8 across c and 3.5 along c). The plasmon is given for light polarised across c, where the crystal conducts best. That polarisation's ε₁ first rises through zero at 2.26 eV, but with an ε₂ of 14 that is too damped to count as a plasmon. The lowest zero that is sharp, or has little loss, is the plasmon at 15.53 eV.", "For light polarised across c, the ε₂ of the transitions between bands is already over 1 at 0.3 eV, the lowest energy that is looked at, so no onset is given. A clear window, in which it stays under 1 just above the plasmon, is looked for only where the plasmon lies under 5 eV.", "The absorption of a small sphere of it in water has no strong, clear peak between 0.5 and 5 eV, but rises to 53 μm² per μm³ by 5 eV. The sphere's plasmon needs ε₁ near −3.5 and a small ε₂.", "From 4.01 eV to 6.10 eV, ε₁ is negative for one polarisation and positive for another, and that is the widest of several such stretches. But to count as hyperbolic it has to be larger in size than ε₂ in both, and no such range is 0.05 eV wide. Within that stretch it comes nearest at 4.72 eV, where ε is −2.3 + 8.6i across c and 1.9 + 5.8i along c."]}, "run_times": {"this_property": ["r²SCAN single point with independent-particle optics (8 atoms, 1,728 k-points, 117 bands, k·p interpolation between the k-points, spin-polarised): 55 s on 16 vCPUs (AMD EPYC)."]}}